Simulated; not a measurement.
{"formula": "CaFe2Al2B", "space_group": "P4/mmm", "property": "relaxed structure and formation energy", "method": {"name": "r²SCAN", "program": "dft", "known_error": "On magnetic metals in our tests, it missed measured formation enthalpies by 0.08 eV per atom and volumes by 2% on average. Its competing phases and elements may have used any of our builds. Put on one zero, their energies agreed within 0.13 meV per atom in nine of ten, but about one magnetic run in fifty ended in another state."}, "notes": ["A learned potential took the relaxation's first steps, and DFT finished it. No distortion of lower symmetry was looked for, except any that an order of spins or orbitals brings, so the crystal may be unstable against one.", "The hull is built from a list of measured and predicted phases of these elements, in the same method. Most of those were relaxed by a learned potential and then loosely by DFT, which in a few left the potential's cell as it was.", "In our tests the cohesive energies of 22 transition metals missed by 0.4 eV per atom on average, and a compound carries its elements' errors in proportion.", "The states at the Fermi level are averaged over about 0.1 eV.", "Our list of phases has no other structure of this formula, so none was compared.", "r²SCAN puts the magnetic metals Cr, Fe and Co too low in energy beside many of their compounds, so one that has been made can seem unstable, most of all where that element is among its competing phases. In our tests, the formation energies of CoSb, Co₂P, Zr₂Co, HfCo₂, FeGe, FeSi and Cr₃Si lay about 0.1 to 0.2 eV per atom above measured ones, but those of Pt's alloys with Cr or Fe (CrPt₃, FePt, FePt₃ and Fe₃Pt) lay about as far below.", "r²SCAN can give a metal moments that are too large, or that the real one lacks, and can choose the wrong order."], "caution": "Some of these results are doubtful; see the notes after them.", "values": {"formation_energy_eV_per_atom": -0.179, "energy_above_hull_meV_per_atom": 126, "cohesive_energy_eV_per_atom": 4.31, "band_gap_eV": 0.0, "states_at_fermi_level_per_eV_per_atom": 0.45, "unenhanced_sommerfeld_coefficient_mJ_per_K2_per_mol_of_atoms": 1.05, "density_g_per_cm3": 3.97, "volume_Å3_per_atom": 15.11, "magnetic_order": "antiferromagnetic", "kind_of_order_is_decided_in_this_method": true, "net_moment_μB_per_formula_unit": 0.0, "dimensions_of_bonding": 3, "is_polar": false, "nearest_neighbours_Å": {"Fe–B": 2.01, "Fe–Al": 2.47, "Ca–B": 2.82}, "neighbours": {"Ca": "2 B at 2.82 Å (180° apart) and 8 Al at 3.15 Å", "Fe": "2 B at 2.01 Å (180° apart), 4 Al at 2.47 Å and 4 Fe at 2.84 Å", "Al": "4 Fe at 2.47 Å, 2 Al at 2.74 and 2.90 Å and 4 Ca at 3.15 Å", "B": "4 Fe at 2.01 Å and 2 Ca at 2.82 Å [BFe₄Ca₂ octahedron]"}, "shortest_distances_of_other_pairs_Å": {"Ca–Fe": 3.46}, "lowest_mixture_of_other_formulas": [{"formula": "Fe2Al", "space_group": "P-3m1", "share_of_atoms": 0.5, "formation_energy_eV_per_atom": -0.227, "structure_is_from": "Alexandria"}, {"formula": "Ca4Al5", "space_group": "P6_3/mmc", "share_of_atoms": 0.25, "formation_energy_eV_per_atom": -0.315, "structure_is_by_analogy": true}, {"formula": "CaB4", "space_group": "P4/mbm", "share_of_atoms": 0.208, "formation_energy_eV_per_atom": -0.466, "structure_is_from": "the Materials Project"}, {"formula": "CaAl2", "space_group": "Fd-3m", "share_of_atoms": 0.042, "formation_energy_eV_per_atom": -0.363, "structure_is_from": "the Materials Project"}], "energy_above_that_mixture_meV_per_atom": 126}, "structure": {"cell": {"a": 4.011, "c": 5.635}, "sites": [["Ca", "1a", 0, 0, 0], ["Fe", "2e", 0, 0.5, 0.5], ["Al", "2h", 0.5, 0.5, 0.2431], ["B", "1b", 0, 0, 0.5]], "relaxed_in": "r²SCAN", "before_relaxation": {"source": "a calculated one from the Alexandria database", "space_group": "P4/mmm", "cell": {"a": 3.948, "c": 5.632}, "sites": [["Ca", "1a", 0, 0, 0], ["Fe", "2e", 0, 0.5, 0.5], ["Al", "2h", 0.5, 0.5, 0.2443], ["B", "1b", 0, 0, 0.5]]}}, "notes_on_the_results": {"notes": ["The formation energy is relative to fcc Ca, ferromagnetic bcc Fe, fcc Al and α-rhombohedral B.", "In its magnetic order, a distortion strains the crystal by up to 1.3%, which is averaged out in the structure that is given."]}, "run_times": {"relaxation_and_ground_state": ["The learned potential PET-OMat, first guess at the structure, which DFT may not use (6 atoms): 13 s on 4 vCPUs (AMD EPYC).", "r²SCAN single point, 24 runs: from 5 s (6 atoms, 96 k-points, spin-polarised) to 22 s (12 atoms, 256 k-points, spin-polarised, light settings) on 4 vCPUs (AMD EPYC), summing to 5.7 min.", "r²SCAN single point, 9 runs (spin-polarised): from 6 s (24 atoms, 5×5×5 k-mesh, light settings) to 17 s (12 atoms, 490 k-points) on 16 vCPUs (AMD EPYC), summing to 84 s.", "r²SCAN relaxation, 5 runs (spin-polarised): from 7 s (6 atoms, 490 k-points, 5 steps) to 26 s (12 atoms, 250 k-points, 7 steps) on 16 vCPUs, summing to 62 s.", "r²SCAN single point with band energies (12 atoms, 490 k-points, bands at 230 k-points, spin-polarised): 22 s on 16 vCPUs (AMD EPYC).", "Together these used 68 vCPU-minutes."]}}